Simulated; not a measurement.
{"formula": "Sr2MgBiSb", "space_group": "Cmc2_1", "property": "point defect", "of": {"defect": "Bi vacancy"}, "method": {"name": "DD-RSH-CAM supercell at one k-point, with the atoms held where r²SCAN+rVV10 left them after a search in PBEsol, and corrected for its size", "program": "Our DFT code for the hybrid's energies, with VASP 6.6.1 for the search and the defect's orbitals, our DFT code for the band gap and the permittivities, and pydefect 0.10.1 for the correction", "known_error": "Seven anion vacancies' levels were 0.2 eV from measured ones on average. Those checks against measurement, and any on this hybrid's levels in the notes, took its energies from VASP, and weren't repeated with our DFT code's, which are used here."}, "notes": ["Charges from +3 to −3 were calculated, in a supercell of 50 atoms whose images lie 12.2 Å apart. There, at one mean-value k-point, away from Γ, VASP relaxed 17 defect structures with PBEsol, and then, with r²SCAN+rVV10, the best at each charge that the defect held. A relaxation stops, often at its first step in the second functional, once it is predicted to gain under 4 meV more in the first or 8 meV in the second, and that gain is counted. One that runs out of steps may have up to 50 meV left. The size correction (after Kumagai and Oba) uses a static permittivity of 14.9 to 15.8 by axis.", "The remaining notes are on the crystal's structure and ground state.", "Without spin–orbit coupling, the gap in r²SCAN+rVV10 of a compound of Pb, Bi or Po can be far wider than the real one, as it is in PbTe and Bi₂Te₃.", "With spin–orbit coupling a gap in r²SCAN+rVV10 is usually too narrow, so it needn't be nearer the real one than the gap without."], "caution": "Some of these results are doubtful; see the notes after them.", "structure": {"cell": {"a": 4.822, "b": 18.128, "c": 7.845}, "sites": [["Sr", "4a", 0, 0.0262, 0], ["Sr", "4a", 0, 0.1993, 0.3149], ["Mg", "4a", 0, 0.4051, 0.1557], ["Bi", "4a", 0, 0.173, 0.7501], ["Sb", "4a", 0, 0.4371, 0.7875]], "relaxed_in": "r²SCAN+rVV10", "starting_structure": "a calculated one from the Open Quantum Materials Database"}, "values": {"host_band_gap_eV": 1.25, "stable_charges": [2, 1, 0], "transition_levels": [{"charges": "+2/+1", "above_valence_band_eV": 0.15, "below_conduction_band_eV": 1.1}, {"charges": "+1/0", "above_valence_band_eV": 1.1, "below_conduction_band_eV": 0.15}]}, "ground_state": {"method": "r²SCAN+rVV10", "program": "our DFT code", "energy_above_hull_meV_per_atom": 0, "magnetic_order": "none"}, "notes_on_the_results": {"notes": ["VASP then ran DD-RSH-CAM on four of the defect's structures and on the perfect cell, with the atoms held. Those are the states that were stable in r²SCAN or might become so, and the hybrid hasn't tested any other charge. The valence-band top is the perfect cell's highest level, moved by r²SCAN's step from its k-point to the true top, and the gap of 1.2 eV is DD-RSH-CAM's by our DFT code. These values leave out spin–orbit coupling, which narrows the ground state's gap by 0.34 eV. DD-RSH-CAM's share of exact exchange falls from 100% at short range to 11% at long range, which is the inverse of the crystal's electronic permittivity, and is half way between at 0.4 Å. Our DFT code then ran each of VASP's DD-RSH-CAM supercells again, with its own PAW files, starting from VASP's spins, and sought no other spin. The hybrid's energies and forces, the potentials for its size corrections and the perfect cell's levels are all our DFT code's. VASP's runs give only the shapes and heights of the defect's orbitals, which decide whether a state counts, and the atoms' shares of the spin.", "As the Fermi level rises through the gap, the defect's charge goes from +2 to +1, then 0. (+2/+1) lies 0.15 eV above the valence-band top and 1.10 eV below the conduction-band bottom. (+1/0) lies 1.10 eV above the valence-band top and 0.15 eV below the conduction-band bottom. No negative state was found to be stable in the gap (though the crossing (0/−1) lies only 0.27 eV inside the conduction band).", "Counting from the valence-band top, the study from r²SCAN+rVV10's energies, in HSE06's gap of 1.2 eV, has (+2/+1) at 0.09 eV; (+1/0) at 0.98 eV. That puts (+2/+1) 1.08 eV and (+1/0) 0.20 eV below HSE06's conduction-band bottom.", "At a charge of +2, with one unpaired electron, its 2 nearest Mg (at first 2.89 Å away) move about 0.1 Å outwards, and its 4 nearest Sr (at first 3.31 to 3.45 Å away) move by up to 0.6 Å outwards. At a charge of +1, its 2 nearest Mg (at first 2.89 Å away) move about 0.15 Å inwards, and its 4 nearest Sr (at first 3.31 to 3.45 Å away) move by up to 0.4 Å outwards and 0.1 Å inwards. At a charge of 0, with one unpaired electron and 33% of the atoms' spin on two Mg, its 2 nearest Mg (at first 2.89 Å away) move about 0.25 Å inwards, and its 4 nearest Sr (at first 3.31 to 3.45 Å away) move by up to 0.2 Å outwards and 0.3 Å inwards.", "That near the valence-band top, and at so high a charge, (+2/+1) may not lie in the gap at all, given the error of the correction for the cell's size."]}, "run_times": {"this_property": ["Our DFT code, r²SCAN DFPT permittivity and Born charges with their ground state (10 atoms, 80 k-points, 270-point k-mesh for the density and further k-points of its own for the field's response): 85 s on 16 vCPUs (AMD EPYC).", "Our DFT code, RPA@r²SCAN dielectric matrix at one q-point with its ground state (10 atoms, 3 k-points, 1,431 empty bands, 150 eV screening cutoff): 34 s on 16 vCPUs (AMD EPYC).", "Our DFT code, DD-RSH-CAM single point (10 atoms, 48 k-points): 88 s on 16 vCPUs (AMD EPYC).", "Our DFT code, DD-RSH-CAM's screened stand-in single point with band energies (10 atoms, 48 k-points, bands at 1 k-point): 94 s on 16 vCPUs (AMD EPYC).", "Our DFT code, r²SCAN single point, 2 runs (10 atoms): 14 s (36 k-points) and 28 s (144 k-points) on 4 vCPUs (AMD EPYC).", "Our DFT code, r²SCAN single point with band energies, 2 runs (10 atoms, 36 k-points): 17 s (bands at 17 k-points) and 34 s (bands at 62 k-points) on 4 vCPUs (AMD EPYC).", "Our DFT code, HSE06 single point with band energies (10 atoms, 48 k-points, bands at 1 k-point): 2.0 min on 16 vCPUs (AMD EPYC).", "Our DFT code, r²SCAN single point with band energies (10 atoms, 48 k-points, bands at 4 k-points): 8 s on 4 vCPUs (AMD EPYC).", "Our DFT code, r²SCAN DFPT Γ-point phonons, permittivity and Born charges with their ground state (10 atoms, 80 k-points, 270-point k-mesh for the density and further k-points of its own for the field's response): 1.7 min on 16 vCPUs (AMD EPYC).", "pydefect, finite-size charge corrections, 27 runs: 2 to 4 s each on 4 vCPUs, summing to 70 s.", "Our DFT code, DD-RSH-CAM single point of a supercell, 5 runs (1 k-point): from 3.1 min (50 atoms) to 10 min (49 atoms, spin-polarised) on 4 vCPUs (Intel Xeon), summing to 31 min.", "Its runs, timed or not, include those on the perfect crystal, and the semilocal search for the defect's structures."]}}